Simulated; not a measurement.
{"title": "A matched pair for the selective deposition of HfO₂: HfCp₂Me₂, with no inhibitor, on Cu(111) and on Al₂O₃", "precursor": "HfCp₂Me₂ [bis(cyclopentadienyl)dimethylhafnium]", "series": ["Selective deposition: each precursor, with no inhibitor, on two surfaces. The first is bare Cu(111), and the second is amorphous Al₂O₃ with 7.2 OH per nm²", "Selective deposition: HfCp₂Me₂ [bis(cyclopentadienyl)dimethylhafnium], with no inhibitor, on two surfaces. The first is bare Cu(111), and the second is each member in turn"], "method": "Plane-wave PAW DFT, on periodic slabs. Learned potentials quenched any glass and proposed the poses and paths, and r²SCAN+rVV10 refined the lowest, so it gives the structures, bond lengths and charges. The other functionals' energies are single points on those structures, with hybrids only where the slab has a gap. A lower pose or path may exist, and only a few sorts of first reaction were searched.", "known_errors": "Such calculations failed our test of whether they predict a measured selectivity. A kinetic rule, which we fixed beforehand, turned their energies into a call of growth on one surface, on the other, or with no selectivity. It was right for 22 of 50 published cases (44%), where always saying “no selectivity” is right for 25. Of the 25 selective cases it got 6 and had 3 backwards, and it called 9 of the other 25 selective. Where all the functionals agreed it was right for 19 of 38. On 24 further cases it got 11, as does that same guess. This tests the slabs, the energies and that rule together, and says nothing of any one energy's accuracy. The simpler comparisons of rates that are given here weren't tested themselves, and neither they nor the methods' agreement should be read as a forecast of whether or where a film grows. Each surface is one small, ideal patch, which is taken to stay as it is. A rate is that of the most reactive site that was found, however scarce, so a face with few such sites can seem as reactive as one with many. Steps, grain boundaries, dirt, later reactions, the precursor's decomposition in the gas and the growth of nuclei are left out, so a ratio of first steps' rates isn't a film's selectivity. This method's transition states missed our check against measurements: r²SCAN+rVV10 put 18 of 19, mostly of small molecules on silicon and metals, lower against the gas than experiments do, and was off by 0.38 eV on average (76% of their mean size, or 3.7 decades in a rate at 250 °C), and rev-vdW-DF2 by 0.30 eV (59%). A second check judged r²SCAN+rVV10's mean errors by pass marks that we fixed beforehand. Its measurements are mostly of small molecules, and its desorptions mostly of weakly bound ones, near 200 K. The 55 free-energy barriers to desorption from metals were 22% off, mostly too high, which passes, but is no better than guessing one value for all (rev-vdW-DF2 was 30% off, mostly too low, and misses). Without Au and Ag r²SCAN+rVV10's error is 32%, which would miss. The 31 on bare oxides and graphite were 18% off, which passes (rev-vdW-DF2 was 29% off, and misses). The 20 prefactors of desorption were 1.5 decades off, mostly too high, which only just passes, but is no better than guessing one value for all. The 16 free-energy barriers to a first reaction on metals were 26% off, mostly too low, which misses (rev-vdW-DF2 was 26% off, mostly too low, and misses). The 14 free-energy barriers to a layer's decomposition on metals were 51% off, mostly too high, which misses, and is no better than guessing one value for all (rev-vdW-DF2 was 50% off, and misses). The worst was four times too high, in a perfect layer that left its fragments no free site, and 3 more layers gave no value. The 10 chances that a precursor reacts at a collision were 4.2 decades off, too high in 8, which misses, and is no better than guessing one value for all (rev-vdW-DF2 was 4.0 decades off, too high in 8, and misses). About half of those references are our estimates from the dose that saturates a face, whereas the calculation is for its best site. The 12 chances that H₂ or CH₄ reacts at a collision with a metal were 1.6 decades off, too high in 12, which passes (rev-vdW-DF2 was 1.0 decades off, too high in 10, and passes). The 43 full layers' densities were 27% off, which misses. On metals the outcome was right for 42 of 43 molecules that react on heating, and 18 of 27 that leave whole, which misses. Another 5 of its slowest cases hadn't ended. No rate was checked for a precursor of Mo, Ru or Hf, on a native oxide, or for any precursor on a layer. The Al₂O₃ slab isn't in its lowest form. The values here count from the slab as it was prepared, unless they say otherwise.", "definitions": "Energies are electronic ones, in eV, with no zero-point term. A binding energy, a top and a reaction energy count from the surface and the molecule apart, and are negative where they lie lower. A reaction's top is its highest saddle, or what stands in for one, and its products may lie higher still. Its barrier is that top above the whole molecule's bound state, as it's given. No barrier was searched between that state and the gas or a path's start, so the desorption barrier is taken as the binding's size. A reaction's values are those of the site where its path was followed, and its product may lie lower at another. A table of the fastest reaction's rates takes each method's own fastest at each temperature. A star marks what is bound to the surface, and ·H a molecule or ligand that has taken up a hydrogen.", "rates": {"about": "Rates are by transition-state theory, from each named method's energies on r²SCAN+rVV10's structures, with a value for each temperature. The spread is the range of the methods' logarithms. rev-vdW-DF2 and optB88-vdW are close kin, so their agreement shows little. Gases are ideal, with their translation, rigid rotation, symmetry number and spin. Calculated vibrations are r²SCAN+rVV10's harmonic ones, of the whole molecule and of the surface's light atoms that it engages. A small imaginary one counts as real, and any under 50 cm⁻¹ is raised to that. Estimated vibrations come from a rule of ours, which turns a gas's rigid motions into soft vibrations and is fitted to calculated ones, so their prefactors are only typical ones. On 919 calculated states, most of them outside that fit, it misses the free energy's thermal part by 12% on average (about 13-fold in a rate at 280 °C), and by far more with bulky ligands, so it's shifted to match a like calculated state where there is one. Every site is taken to cover 0.2 nm², to match the calculated one, to ignore its neighbours and to trap each molecule that strikes it while it's empty. Desorption follows from that by detailed balance. “At once” marks a constant over kT/h, about 10¹³ s⁻¹, where this theory fails and no spread is given. A reaction's rate is how fast an unreacted site is converted for good, if that were its only reaction. A product can fall back until its by-product leaves, or until a further step uses it up, which is assumed to take a second. Only the time that a site spends unreacted is counted, so a rate can exceed that step's. An H atom that splits off an arriving molecule on a metal is assumed not to return. The rate includes the wait for a molecule, so it can't exceed the collisions, and methods that all reach that limit may still differ on the barrier. Tunnelling, other conformers and a weakly bound molecule's free gliding are left out, so the spread isn't the whole error. These are single steps on an ideal face, and not rates of growth.", "celsius": [150, 250, 350], "pressures_Pa": {"precursor": 10}}, "surfaces": {"Cu(111)": {"is": "bare Cu(111)", "work_function_eV": {"r²SCAN+rVV10": 4.93}}, "Al₂O₃": {"is": "amorphous Al₂O₃ with 7.2 OH per nm²", "note": "This is one patch of 1.1 nm² of one glass, whose sites differ from each other and from other patches'.", "slab's_band_edges_from_the_vacuum_eV": {"r²SCAN+rVV10": {"highest_filled": -6.72, "lowest_empty": -2.14}, "HSE06-D3(BJ)": {"highest_filled": -7.6, "lowest_empty": -1.92}}}}, "precursor_on_the_clean_surfaces": {"Cu(111)": {"cell": "0.88 nm², 64 atoms before the gas, 4×4 k-points and 510 eV", "whole_molecule": {"held_by": "no bond or hydrogen bond, going by distances", "shortest_distances_Å": {"its H to the face's Cu": 1.99}, "bader_charge_of_the_bound_molecule_e": 0.03, "binding_energy_eV": {"r²SCAN+rVV10": -0.93, "rev-vdW-DF2": -0.69, "optB88-vdW": -0.87, "spread": "0.24 eV (26%)"}, "vibrations": "calculated", "desorption": {"log10_prefactor_per_second_at_250_C": 17.3, "log10_rate_constant_per_second": {"r²SCAN+rVV10": [7.1, 9.0, 10.4], "rev-vdW-DF2": [9.9, 11.3, 12.3], "optB88-vdW": [7.8, 9.7, 10.9], "spread": [2.8, 2.3, 1.9]}}}, "fastest_reaction_by_r²SCAN+rVV10_at_250_C": {"equation": "HfCp₂Me₂ → C₁₂H₁₅Hf* + H*, by C–H scission", "doubts": ["Some of these results are doubtful; see the notes after them."], "sort": "scission of one of its C–H bonds", "lengths_at_its_top_Å": {"C–H, parting": 1.7}, "bader_charge_of_the_gas's_atoms_at_its_end_e": -0.74, "barrier_eV": {"r²SCAN+rVV10": 1.18, "rev-vdW-DF2": 1.3, "optB88-vdW": 1.38, "spread": "0.20 eV (17%)"}, "top_eV": {"r²SCAN+rVV10": 0.25, "rev-vdW-DF2": 0.61, "optB88-vdW": 0.52, "spread": "0.36 eV (144%)"}, "reaction_energy_eV": {"r²SCAN+rVV10": -0.82, "rev-vdW-DF2": -0.26, "optB88-vdW": -0.34, "spread": "0.56 eV (68%)"}, "vibrations": "calculated", "log10_prefactor_per_second_at_250_C": 12.9, "notes_on_the_results": {"doubts": ["By r²SCAN+rVV10 at 250 °C its H could return within a second, so its rate holds only if that H is carried off.", "Its reaction energy is that of a lower form of the product, to which no way was calculated."]}}, "log10_rate_of_the_fastest_reaction_per_site_per_second": {"r²SCAN+rVV10": [-2.2, -1.9, -1.6], "rev-vdW-DF2": [-6.4, -5.3, -4.5], "optB88-vdW": [-5.3, -4.4, -3.8], "spread": [4.2, 3.4, 2.9]}, "other_reactions": [{"equation": "HfCp₂Me₂ → HfC₁₁H₁₃* + CH₃*", "doubts": ["Some of these results are doubtful; see the notes after them."], "r²SCAN+rVV10": {"top_eV": -0.33, "reaction_energy_eV": -0.92}, "notes_on_the_results": {"doubts": ["Its top is a constrained structure, and no saddle.", "At 250 °C its product mostly falls back.", "On its path the molecule comes near its periodic image, so the values include that contact."]}}, {"equation": "HfCp₂Me₂ → Hf(C₅H₅)₂Me* + Me*", "doubts": ["Its top is the highest structure on the lowest way through all that DFT's search calculated, and may be no true saddle.", "Some of these results are doubtful; see the notes after them."], "r²SCAN+rVV10": {"top_eV": -0.36, "reaction_energy_eV": -0.95}, "notes_on_the_results": {"doubts": ["At 250 °C its product mostly falls back.", "Its top has no imaginary vibration among the atoms that were moved, so it's very flat, or needs more of the face to move."]}}, {"equation": "HfCp₂Me₂ → Hf(C₅H₅)Me₂* + C₅H₅*", "doubts": ["Some of these results are doubtful; see the notes after them."], "r²SCAN+rVV10": {"top_eV": 0.23, "reaction_energy_eV": -0.96}, "notes_on_the_results": {"doubts": ["At 250 °C its product mostly falls back.", "On its path the molecule comes near its periodic image, so the values include that contact."]}}]}, "Al₂O₃": {"cell": "1.11 nm², 111 atoms before the gas, 1×1 k-points and 540 eV", "doubts": ["Some of these results are doubtful; see the notes after them."], "whole_molecule": {"held_by": "1 bond between its Hf and the face's O", "shortest_distances_Å": {"its Hf to the face's O": 2.3}, "its_most_stretched_bond": "Hf–C, by 6%", "bader_charge_of_the_bound_molecule_e": -0.03, "binding_energy_eV": {"r²SCAN+rVV10": -1.02, "rev-vdW-DF2": -0.82, "optB88-vdW": -1.11, "HSE06-D3(BJ)": -1.11, "ωB97M-V": -1.1, "spread": "0.29 eV (28%)"}, "vibrations": "calculated", "desorption": {"log10_prefactor_per_second_at_250_C": 19.8, "log10_rate_constant_per_second": {"r²SCAN+rVV10": [9.3, 11.3, 12.7], "rev-vdW-DF2": [11.8, "at once", "at once"], "optB88-vdW": [8.3, 10.5, 12.0], "HSE06-D3(BJ)": [8.3, 10.5, 12.0], "ωB97M-V": [8.4, 10.6, 12.1], "spread": [3.5, null, null]}}}, "fastest_reaction_by_r²SCAN+rVV10_at_250_C": {"equation": "O–H* + HfCp₂Me₂ → O–Hf(C₅H₅)₂Me* + CH₄", "sort": "exchange of its Me with the face's O–H", "lengths_at_its_top_Å": {"O–H, parting": 1.14, "Hf–C, parting": 2.63, "H–C, forming": 1.49, "Hf–O, forming": 2.15}, "barrier_eV": {"r²SCAN+rVV10": 0.28, "rev-vdW-DF2": 0.22, "optB88-vdW": 0.24, "HSE06-D3(BJ)": 0.33, "ωB97M-V": 0.43, "spread": "0.21 eV (75%)"}, "top_eV": {"r²SCAN+rVV10": -0.74, "rev-vdW-DF2": -0.6, "optB88-vdW": -0.86, "HSE06-D3(BJ)": -0.78, "ωB97M-V": -0.67, "spread": "0.26 eV (35%)"}, "reaction_energy_with_the_by_product_in_the_gas_eV": {"r²SCAN+rVV10": -2.55, "rev-vdW-DF2": -2.44, "optB88-vdW": -2.69, "HSE06-D3(BJ)": -2.62, "ωB97M-V": -2.55, "spread": "0.25 eV (10%)"}, "desorption_barrier_of_the_by_product_eV": {"r²SCAN+rVV10": 0.22, "rev-vdW-DF2": 0.16, "optB88-vdW": 0.25, "HSE06-D3(BJ)": 0.2, "ωB97M-V": 0.24, "spread": "0.09 eV (41%)"}, "vibrations": "calculated", "log10_prefactor_per_second_at_250_C": 13.0}, "log10_rate_of_the_fastest_reaction_per_site_per_second": {"r²SCAN+rVV10": [4.1, 3.8, 3.0], "rev-vdW-DF2": [3.8, 2.8, 1.9], "optB88-vdW": [4.1, 4.1, 3.7], "HSE06-D3(BJ)": [4.1, 4.0, 3.3], "ωB97M-V": [4.1, 3.4, 2.5], "spread": [0.3, 1.3, 1.8]}, "other_reactions": [{"equation": "O–H* + HfCp₂Me₂ → O–Hf(C₅H₅)Me₂* + CpH", "doubts": ["Some of these results are doubtful; see the notes after them."], "r²SCAN+rVV10": {"top_eV": -0.19, "reaction_energy_with_the_by_product_in_the_gas_eV": -0.46, "the_same_with_the_product_settled_to_a_lower_form_which_the_rates_do_not_use_eV": -0.63}, "notes_on_the_results": {"doubts": ["Another proposed path, which might be lower, came to nothing in DFT."]}}, {"equation": "HfCp₂Me₂ → Hf(C₅H₅)₂Me* + Me*", "doubts": ["Some of these results are doubtful; see the notes after them."], "r²SCAN+rVV10": {"top_eV": 0.15, "reaction_energy_eV": -1.53}, "notes_on_the_results": {"doubts": ["Its reaction energy is that of a lower form of the product, to which no way was calculated."]}}], "notes_on_the_results": {"doubts": ["One of the face's protons moved to, or well towards, another atom under the bound molecule. The binding includes that, and no barrier to it was searched for."]}}}, "comparison": {"about": "These are calculated steps on ideal slabs, and no forecast of whether or where a film grows, even where the methods agree. A rule that we built on such steps called 22 of 50 published cases of selective deposition rightly (44%), where always saying “no selectivity” gets 25. What follows comes from the same states as the rates above. The precursor's uptake is how often an empty site gains it for at least a second. Where the bound molecule stays that long, every collision is assumed to count, less any that a calculated saddle before that state turns back. Otherwise it's the collisions times the chance of its likeliest reaction that leaves its central atom there. It has a range where a product can fall back or carry that atom off, or where the whole molecule, if it ignored its neighbours, would fill most sites but leaves within a second, as the further step that uses that state up takes a second or no time. Where r²SCAN+rVV10 has a by-product leave within that second, its calculated exit is the further step, and gives no range.", "log10_of_the_precursor's_uptake_on_Cu(111)_over_that_on_Al₂O₃": {"r²SCAN+rVV10": ["-6.3 to -2.3", "-5.7 to -2.7", "-4.6 to -2.4"], "rev-vdW-DF2": ["-10.2 to -6.5", "-8.0 to -5.3", "-6.4 to -4.3"], "optB88-vdW": ["-9.4 to -5.5", "-8.5 to -5.6", "-7.5 to -5.3"], "spread": [4.2, 2.9, 2.9]}, "at_250_C": "By r²SCAN+rVV10, on Cu(111) the precursor is taken up by reacting (HfCp₂Me₂ → C₁₂H₁₅Hf* + H*, by C–H scission), at about 10^-2 s⁻¹, or at very roughly 10^1 s⁻¹ if the product of another path (HfCp₂Me₂ → Hf(C₅H₅)₂Me* + Me*), which can fall back, is used up at once. On Cu(111) that holds only if the H that it loses doesn't return, which is unlikely unless it reacts further, as the step is uphill in free energy even with that H gone as H₂. On Al₂O₃ the precursor is taken up by reacting (O–H* + HfCp₂Me₂ → O–Hf(C₅H₅)₂Me* + CH₄), at about 10^4 s⁻¹. Its calculated uptake is at least tenfold faster on Al₂O₃ by all 3 methods."}, "run_times": {"about": "Measured hours of all the calculations that this pair draws on, most of which other records share. A card is a GPU.", "programs": ["dft", "dft", "PET-MAD-S 1.6.0", "dft-python", "simple-dftd3 1.7"], "r²SCAN+rVV10": {"core_hours": 1378.57}, "rev-vdW-DF2": {"core_hours": 73.46}, "optB88-vdW": {"core_hours": 69.92}, "HSE06-D3(BJ)": {"core_hours": 16.9, "card_hours": 0.01}, "ωB97M-V": {"core_hours": 70.07, "card_hours": 0.01}, "searches, and other runs": {"core_hours": 314.62, "card_hours": 0.13}}}